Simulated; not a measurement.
{"formula": "K2Y2TiS6", "space_group": "C2/m", "property": "relaxed structure and formation energy", "method": {"name": "r²SCAN+rVV10", "program": "dft"}, "notes": ["A learned potential took the relaxation's first steps, and DFT finished it. No distortion of lower symmetry was looked for, except any that an order of spins or orbitals brings, so the crystal may be unstable against one.", "The hull is built from a list of measured and predicted phases of these elements, in the same method. Most of those were relaxed by a learned potential and then loosely by DFT, which in a few left the potential's cell as it was.", "In our tests the cohesive energies of 22 transition metals missed by 0.4 eV per atom on average, and a compound carries its elements' errors in proportion.", "A label such as S1 counts that element's sites, in the structure's order.", "The formation energy is relative to bcc K, hcp Y (ferromagnetic in r²SCAN+rVV10, unlike the real metal; the moments lower that metal by about 40 meV per Y atom), ω-Ti (lower in r²SCAN+rVV10 than its usual form) and orthorhombic S₈.", "Our list of phases has no other structure of this formula, so none was compared.", "The gap in r²SCAN+rVV10 is typically 20 to 30% too narrow, by our tests."], "structure": {"cell": {"a": 6.684, "b": 11.444, "c": 7.729, "beta": 107.43}, "sites": [["K", "4g", 0, 0.1726, 0], ["Y", "4h", 0, 0.3334, 0.5], ["Ti", "2c", 0, 0, 0.5], ["S", "4i", 0.2362, 0, 0.3074], ["S", "8j", 0.2212, 0.1529, 0.6948]], "relaxed_in": "r²SCAN+rVV10", "before_relaxation": {"source": "a calculated one from the Alexandria database", "space_group": "C2/m", "cell": {"a": 6.732, "b": 11.511, "c": 7.863, "beta": 107.1}, "sites": [["K", "4g", 0, 0.1713, 0], ["Y", "4h", 0, 0.3332, 0.5], ["Ti", "2c", 0, 0, 0.5], ["S", "4i", 0.2369, 0, 0.3105], ["S", "8j", 0.2195, 0.153, 0.6919]]}}, "values": {"formation_energy_eV_per_atom": -1.97, "energy_above_hull_meV_per_atom": 48, "cohesive_energy_eV_per_atom": 5.05, "band_gap_eV": 1.5, "gap_is_direct": false, "least_direct_gap_eV": 1.63, "density_g_per_cm3": 2.92, "volume_Å3_per_atom": 25.64, "magnetic_order": "none", "dimensions_of_bonding": 3, "is_polar": false, "nearest_neighbours_Å": {"Ti–S": 2.47, "Y–S": 2.72, "K–S": 3.13}, "neighbours": {"K": "6 S (2 at 3.13, 2 at 3.14 and 2 at 3.22 Å)", "Y": "6 S (4 at 2.72 and 2 at 2.73 Å) [YS₆ octahedron, angles 80 to 95°]", "Ti": "6 S (2 at 2.47 and 4 at 2.49 Å) [TiS₆ octahedron]", "S1": "1 Ti at 2.47 Å, 2 Y at 2.72 Å and 2 K at 3.13 Å", "S2": "1 Ti at 2.49 Å, 2 Y at 2.72 and 2.73 Å and 2 K at 3.14 and 3.22 Å"}, "shortest_distances_of_other_pairs_Å": {"K–K": 3.78, "Y–Y": 3.81, "Y–Ti": 3.81}, "lowest_mixture_of_other_formulas": [{"formula": "KYS2", "space_group": "R-3m", "share_of_atoms": 0.727, "formation_energy_eV_per_atom": -2.206, "structure_is_from": "the Materials Project"}, {"formula": "TiS2", "space_group": "P-3m1", "share_of_atoms": 0.273, "formation_energy_eV_per_atom": -1.515, "structure_is_from": "the Materials Project"}], "energy_above_that_mixture_meV_per_atom": 48}, "notes_on_the_results": {"notes": ["Through its 6 S, Y shares edges with 3 Y and 3 Ti. Through its 6 S, Ti shares edges with 6 Y. That count leaves out K.", "No moments survive from a start with parallel spins.", "The band gap is indirect, from Γ to the zone-boundary point k = (0, 1, 0). The least direct gap lies at Γ. Here k is in the reciprocal axes of the conventional cell."], "on_the_method": {"known_error": "On compounds with a large volume per atom in our tests, it missed measured formation enthalpies by 0.06 eV per atom and volumes by 1.7% on average. Its competing phases and elements may have used any of our builds. Put on one zero, their energies agreed within 0.13 meV per atom in nine of ten, but about one magnetic run in fifty ended in another state."}}, "run_times": {"relaxation_and_ground_state": ["The learned potential PET-MAD, first guess at the structure, which DFT may not use (11 atoms): 9 s on 4 vCPUs (AMD EPYC).", "r²SCAN+rVV10 single point (11 atoms, 32 k-points, spin-polarised): 20 s on 4 vCPUs (Intel Xeon).", "r²SCAN+rVV10 single point (11 atoms, 180 k-points): 10 s on 16 vCPUs (Intel Xeon).", "r²SCAN+rVV10 relaxation (11 atoms, 32 k-points, 5 steps): 7 s on 16 vCPUs (Intel Xeon).", "r²SCAN+rVV10 single point with band energies (11 atoms, 32 k-points, bands at 83 k-points): 11 s on 16 vCPUs (Intel Xeon).", "r²SCAN+rVV10 single point with band energies (11 atoms, 32 k-points, bands at 21 k-points): 7 s on 4 vCPUs (AMD EPYC).", "Together these used 9.9 vCPU-minutes."]}}